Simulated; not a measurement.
{"series": "Capture at the levels of Br_O in monoclinic HfO₂", "what_changes": "the charge", "about": "These values are gathered from the members' own records, and the series may have further members that aren't given here. A pair of members is compared in the methods that have both. The methods disagree on it if two put it in opposite orders, each by more than any stated margin, and it's otherwise too close to tell if one is within that margin. Signs are counted likewise. A percentage is null where the mean size is within the margin. Agreement between methods doesn't show that they're right.", "quantities": [{"quantity": "the level above the valence band, in eV", "methods_and_checks": ["DFT, in supercells of 120 to 224 sites, with the screened hybrid HSE06, r²SCAN with 1/ε∞ of exact exchange (DD-r²SCAN), the middle-range hybrid HISS and plain r²SCAN. Each has its own band edges and its own curves, along the line between the two charges' minima. A small v is a vacancy. HSE06's levels passed their lab check, missing 55 measured ones, mostly in Si, Ge and GaN, by 0.13 eV on average (10% of the gap), while HISS's and r²SCAN's failed it. HSE06's differences within a host missed by 0.14 eV, nearly their own mean size, its only three in oxides were about 0.4 eV too shallow, and no gate oxide or silicon nitride was checked."], "members": [{"member": "(+5/+4)", "note": "It lies on site 2 of O's 2 kinds (3 Hf at a mean 2.08 Å in the crystal). +4 is never the stable charge. Its own record has further notes. In Br_O(+5), Br has left its site. In Br_O(+4), Br has left its site. It's outside the gap in r²SCAN.", "HSE06": 0.31, "DD-r²SCAN": 0.57, "HISS": 0.78, "r²SCAN": -0.61}, {"member": "(+4/+3)", "note": "It lies on site 2 of O's 2 kinds (3 Hf at a mean 2.08 Å in the crystal). +4 is never the stable charge. Its own record has further notes. In Br_O(+4), Br has left its site. In Br_O(+3), Br has left its site. It's outside the gap in r²SCAN.", "HSE06": 0.08, "DD-r²SCAN": 0.52, "HISS": 0.52, "r²SCAN": -0.54}, {"member": "(+3/+2)", "note": "It lies on site 2 of O's 2 kinds (3 Hf at a mean 2.08 Å in the crystal). +2 is never the stable charge. Its own record has further notes. In Br_O(+3), Br has left its site. In Br_O(+2), Br has left its site.", "HSE06": 1.18, "DD-r²SCAN": 1.4, "HISS": 1.6, "r²SCAN": 0.33}, {"member": "(+2/+1)", "note": "It lies on site 2 of O's 2 kinds (3 Hf at a mean 2.08 Å in the crystal). +2 is never the stable charge. Its own record has further notes. In Br_O(+2), Br has left its site.", "HSE06": 0.66, "DD-r²SCAN": 1.07, "HISS": 1.09, "r²SCAN": 0.02}, {"member": "(+1/0)", "note": "It lies on site 2 of O's 2 kinds (3 Hf at a mean 2.08 Å in the crystal).", "HSE06": 5.24, "DD-r²SCAN": 5.74, "HISS": 5.97, "r²SCAN": 4.39}, {"member": "(0/-1)", "note": "It lies on site 2 of O's 2 kinds (3 Hf at a mean 2.08 Å in the crystal). It's outside the gap in r²SCAN.", "HSE06": 5.5, "DD-r²SCAN": 6.08, "HISS": 6.31, "r²SCAN": 4.61}], "agreement": {"margin": 0.03, "all methods": {"on_each_pair's_order": {"agree": 14}}, "DD-r²SCAN against HSE06": {"on_each_member's_sign": {"agree": 6, "disagree": 0}, "on_each_pair's_order": {"agree": 15, "disagree": 0}, "mean_difference": 0.402, "mean_absolute_difference_as_percent_of_the_mean_size": 18.6, "mean_absolute_difference_in_changes_between_members_as_percent_of_their_mean_size": 6.0}, "HISS against HSE06": {"on_each_member's_sign": {"agree": 6, "disagree": 0}, "on_each_pair's_order": {"agree": 15, "disagree": 0}, "mean_difference": 0.55, "mean_absolute_difference_as_percent_of_the_mean_size": 25.4, "mean_absolute_difference_in_changes_between_members_as_percent_of_their_mean_size": 6.8}, "r²SCAN against HSE06": {"on_each_pair's_order": {"agree": 14}, "mean_difference": -0.795, "mean_absolute_difference_as_percent_of_the_mean_size": 36.8, "mean_absolute_difference_in_changes_between_members_as_percent_of_their_mean_size": 5.3}}}, {"quantity": "the mean of the two charges' relaxation energies, in eV", "methods_and_checks": ["DFT, in supercells of 120 to 224 sites, with the screened hybrid HSE06, r²SCAN with 1/ε∞ of exact exchange (DD-r²SCAN), the middle-range hybrid HISS and plain r²SCAN. Each has its own band edges and its own curves, along the line between the two charges' minima. A small v is a vacancy. These missed their lab check: 20 in HSE06, mostly in GaN, were too large by 0.17 eV on average (53% of their mean), as an offset and not a factor, though changes within a host were good to 28%."], "members": [{"member": "(+5/+4)", "note": "It lies on site 2 of O's 2 kinds (3 Hf at a mean 2.08 Å in the crystal). +4 is never the stable charge. Its own record has further notes. In Br_O(+5), Br has left its site. In Br_O(+4), Br has left its site. HSE06's and r²SCAN's rest on an extended curve.", "DD-r²SCAN": 2.11, "HISS": 2.38}, {"member": "(+4/+3)", "note": "It lies on site 2 of O's 2 kinds (3 Hf at a mean 2.08 Å in the crystal). +4 is never the stable charge. Its own record has further notes. In Br_O(+4), Br has left its site. In Br_O(+3), Br has left its site. HSE06's, DD-r²SCAN's and r²SCAN's rest on an extended curve.", "HSE06": 1.1, "DD-r²SCAN": 1.2, "HISS": 1.27}, {"member": "(+3/+2)", "note": "It lies on site 2 of O's 2 kinds (3 Hf at a mean 2.08 Å in the crystal). +2 is never the stable charge. Its own record has further notes. In Br_O(+3), Br has left its site. In Br_O(+2), Br has left its site. r²SCAN's rests on an extended curve.", "HSE06": 2.48, "DD-r²SCAN": 2.64, "HISS": 2.92}, {"member": "(+2/+1)", "note": "It lies on site 2 of O's 2 kinds (3 Hf at a mean 2.08 Å in the crystal). +2 is never the stable charge. Its own record has further notes. In Br_O(+2), Br has left its site. HSE06's and r²SCAN's rest on an extended curve.", "HSE06": 1.29, "DD-r²SCAN": 1.33, "HISS": 1.44, "r²SCAN": 1.02}, {"member": "(+1/0)", "note": "It lies on site 2 of O's 2 kinds (3 Hf at a mean 2.08 Å in the crystal). HSE06's, DD-r²SCAN's, HISS's and r²SCAN's rest on an extended curve.", "HSE06": 0.81, "DD-r²SCAN": 0.92, "HISS": 0.94, "r²SCAN": 0.69}, {"member": "(0/-1)", "note": "It lies on site 2 of O's 2 kinds (3 Hf at a mean 2.08 Å in the crystal). r²SCAN's rests on an extended curve.", "HSE06": 0.61, "DD-r²SCAN": 0.66, "HISS": 0.69, "r²SCAN": 0.46}]}, {"quantity": "the classical barrier to capturing an electron, in eV, where the level is in the gap and the curves give one under 2.5", "methods_and_checks": ["DFT, in supercells of 120 to 224 sites, with the screened hybrid HSE06, r²SCAN with 1/ε∞ of exact exchange (DD-r²SCAN), the middle-range hybrid HISS and plain r²SCAN. Each has its own band edges and its own curves, along the line between the two charges' minima. A small v is a vacancy. These missed their lab check: half of 16 in HSE06 were 0.12 to 2.3 eV where the measured activation energy is under 0.09, so a high one doesn't show that the real capture is slow."], "members": [{"member": "(+5/+4)", "note": "It lies on site 2 of O's 2 kinds (3 Hf at a mean 2.08 Å in the crystal). +4 is never the stable charge. Its own record has further notes. In Br_O(+5), Br has left its site. In Br_O(+4), Br has left its site. HSE06's is not found, as too few points count."}, {"member": "(+4/+3)", "note": "It lies on site 2 of O's 2 kinds (3 Hf at a mean 2.08 Å in the crystal). +4 is never the stable charge. Its own record has further notes. In Br_O(+4), Br has left its site. In Br_O(+3), Br has left its site. HSE06's is over 2.5."}, {"member": "(+3/+2)", "note": "It lies on site 2 of O's 2 kinds (3 Hf at a mean 2.08 Å in the crystal). +2 is never the stable charge. Its own record has further notes. In Br_O(+3), Br has left its site. In Br_O(+2), Br has left its site. HSE06's, DD-r²SCAN's, HISS's and r²SCAN's rest on an extended curve."}, {"member": "(+2/+1)", "note": "It lies on site 2 of O's 2 kinds (3 Hf at a mean 2.08 Å in the crystal). +2 is never the stable charge. Its own record has further notes. In Br_O(+2), Br has left its site. r²SCAN's rests on an extended curve."}, {"member": "(+1/0)", "note": "It lies on site 2 of O's 2 kinds (3 Hf at a mean 2.08 Å in the crystal). HSE06's, DD-r²SCAN's, HISS's and r²SCAN's rest on an extended curve.", "HSE06": 0.02, "DD-r²SCAN": 0.0, "HISS": 0.02, "r²SCAN": 0.07}, {"member": "(0/-1)", "note": "It lies on site 2 of O's 2 kinds (3 Hf at a mean 2.08 Å in the crystal).", "HSE06": 0.06, "DD-r²SCAN": 0.0, "HISS": 0.06}]}, {"quantity": "the classical barrier to capturing a hole, in eV, where the level is in the gap and the curves give one under 2.5", "methods_and_checks": ["DFT, in supercells of 120 to 224 sites, with the screened hybrid HSE06, r²SCAN with 1/ε∞ of exact exchange (DD-r²SCAN), the middle-range hybrid HISS and plain r²SCAN. Each has its own band edges and its own curves, along the line between the two charges' minima. A small v is a vacancy. These missed their lab check: half of 16 in HSE06 were 0.12 to 2.3 eV where the measured activation energy is under 0.09, so a high one doesn't show that the real capture is slow."], "members": [{"member": "(+5/+4)", "note": "It lies on site 2 of O's 2 kinds (3 Hf at a mean 2.08 Å in the crystal). +4 is never the stable charge. Its own record has further notes. In Br_O(+5), Br has left its site. In Br_O(+4), Br has left its site."}, {"member": "(+4/+3)", "note": "It lies on site 2 of O's 2 kinds (3 Hf at a mean 2.08 Å in the crystal). +4 is never the stable charge. Its own record has further notes. In Br_O(+4), Br has left its site. In Br_O(+3), Br has left its site.", "DD-r²SCAN": 0.09}, {"member": "(+3/+2)", "note": "It lies on site 2 of O's 2 kinds (3 Hf at a mean 2.08 Å in the crystal). +2 is never the stable charge. Its own record has further notes. In Br_O(+3), Br has left its site. In Br_O(+2), Br has left its site."}, {"member": "(+2/+1)", "note": "It lies on site 2 of O's 2 kinds (3 Hf at a mean 2.08 Å in the crystal). +2 is never the stable charge. Its own record has further notes. In Br_O(+2), Br has left its site. HSE06's and r²SCAN's rest on an extended curve.", "HSE06": 0.06, "DD-r²SCAN": 0.0, "HISS": 0.01}, {"member": "(+1/0)", "note": "It lies on site 2 of O's 2 kinds (3 Hf at a mean 2.08 Å in the crystal). HSE06's is over 2.5."}, {"member": "(0/-1)", "note": "It lies on site 2 of O's 2 kinds (3 Hf at a mean 2.08 Å in the crystal). HSE06's is over 2.5."}]}]}